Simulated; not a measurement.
{"formula": "Sr2AlGeAs", "space_group": "P2_1/m", "property": "refractive index and optical absorption", "method": {"name": "r²SCAN+rVV10 by independent particles, moved to HSE06's gap, without excitons, local fields, phonons or spin–orbit coupling", "program": "dft", "known_error": "In our tests on 54 crystals with direct gaps over 1.2 eV, it missed the refractive index measured below the gap by 3% on average, while Abbe numbers were about a quarter too high, and absorption near the edge was often only half the measured."}, "notes": ["Coordinates of k are in the reciprocal axes of the conventional cell."], "caution": "The crystal's structure or ground state is in some doubt; see the notes after the results.", "structure": {"cell": {"a": 7.631, "b": 4.271, "c": 9.416, "beta": 107.11}, "sites": [["Sr", "2e", 0.1755, 0.25, 0.4042], ["Sr", "2e", 0.2329, 0.25, 0.9604], ["Al", "2e", 0.5024, 0.25, 0.7288], ["Ge", "2e", 0.6838, 0.25, 0.3039], ["As", "2e", 0.8252, 0.25, 0.8242]], "relaxed_in": "r²SCAN+rVV10", "starting_structure": "a calculated one from the Alexandria database"}, "values": {"refractive_index_at_long_wavelengths": 3.51, "electronic_permittivity": 12.3, "refractive_index_at_589_nm": 3.62, "refractive_index_at_589_nm_by_polarisation": {"at 31° from a": 3.52, "along b": 3.73, "at 14° from c": 3.63}, "birefringence_at_long_wavelengths": 0.693, "birefringence_at_589_nm": 0.208, "abbe_number": null, "onset_of_direct_absorption_at_1_per_μm_eV": 1.15, "onset_above_band_gap_eV": 0.57, "onset_of_direct_absorption_at_10_per_μm_eV": 1.32, "direct_absorption_at_589_nm_per_μm": 34, "efficiency_of_an_ideal_solar_cell_0.5_μm_thick_by_direct_absorption_percent": 12.2}, "ground_state": {"method": "r²SCAN+rVV10", "program": "dft", "energy_above_hull_meV_per_atom": 81, "magnetic_order": "none"}, "notes_on_the_results": {"notes": ["Every transition is moved up by 0.18 eV, which makes the least direct gap 0.96 eV, as in HSE06. The band gap in HSE06 is 0.58 eV, and without phonons nothing is absorbed between the two.", "The transition across r²SCAN+rVV10's least direct gap, at a point near k = (0.07, 0, 0.01), is weak: its Kane energy 2|p|²/m is 0.03 eV, as a mean over polarisations. The first transition at that point whose mean Kane energy is 1 eV or more lies 0.81 eV higher.", "Some polarisation reaches 1 per μm at 1.14 eV, and at 1.26 eV all of them do, a spread of 0.12 eV. The first polarisation lies along b and the last at 34° from a, 90° apart.", "Up to 8 eV, the mean ε₂, smoothed by 0.1 eV, has peaks of 12 at 1.6 eV and 13 at 2.6 eV.", "Light of 589 nm lies above the direct gap, so the index there is the real part of a complex one, which we haven't tested and which can change fast with the wavelength. The mean index doesn't rise from 656 nm to 486, where it is 3.69 and 3.48, so it has no Abbe number.", "Sunlight (AM1.5G) offers 63.2 mA/cm² above the band gap of 0.58 eV, of which a film 500 nm thick on a mirror, with no reflection at its front, absorbs 43.3 by direct transitions. With only the radiative loss of a perfect absorber with that gap, a film's efficiency would be 12.2%. With so indirect a gap a real film also absorbs with a phonon's help, as silicon does, and could be far more efficient.", "The onsets share the error of HSE06's gap. In our tests on 27 semiconductors to which it gave under 1 eV, HSE06 missed the measured gap by 0.2 eV on average.", "The remaining notes are on the crystal's structure and ground state.", "In r²SCAN+rVV10, a gap as narrow as this crystal's is often half the real one, or less."]}, "run_times": {"this_property": ["HSE06 single point with band energies (10 atoms, 48 k-points, bands at 7 k-points): 32 s on 16 vCPUs (Intel Xeon).", "r²SCAN+rVV10 single point with independent-particle optics (10 atoms, 120 k-points, 60-point k-mesh for the optics, 124 bands, k·p interpolation between the k-points): 89 s on 4 vCPUs (Intel Xeon).", "r²SCAN+rVV10 single point with independent-particle optics (10 atoms, 120 k-points, 1 k-point for the optics, 37 empty bands): 49 s on 4 vCPUs (Intel Xeon).", "Together these used 18 vCPU-minutes."]}}